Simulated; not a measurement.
{"formula": "Ca2O(SO4)", "space_group": "C2/m", "property": "lattice thermal conductivity", "of": {"temperature_K": 300}, "method": {"name": "harmonic phonons by finite displacements in r²SCAN", "program": "Our DFT code for the forces and phonopy 4.13 for the interpolation, with our own scripts for the force constants and sums", "known_error": "In our tests of r²SCAN, 11 of 136 crystals with a measured structure had an imaginary mode, and in 7 crystals whose lowest mode was at 20i to 73i cm⁻¹, VASP's lay within 9 cm⁻¹ of it."}, "notes": ["Wavevectors q are in the reciprocal axes of the conventional cell.", "The remaining notes are on the crystal's structure and ground state.", "The gap in r²SCAN is typically 20 to 30% too narrow, by our tests."], "structure": {"cell": {"a": 12.158, "b": 5.533, "c": 6.926, "beta": 110.62}, "sites": [["Ca", "4i", 0.0076, 0, 0.7697], ["Ca", "4i", 0.3537, 0, 0.8845], ["S", "4i", 0.3147, 0, 0.3562], ["O", "4g", 0, 0.2495, 0], ["O", "4i", 0.1957, 0, 0.3654], ["O", "4i", 0.4019, 0, 0.5664], ["O", "8j", 0.1712, 0.2818, 0.7617]], "relaxed_in": "r²SCAN", "starting_structure": "a calculated one from the Open Quantum Materials Database"}, "values": {"conductivity_W_per_m_K": null}, "ground_state": {"method": "r²SCAN", "program": "our DFT code", "energy_above_hull_meV_per_atom": 99, "magnetic_order": "none"}, "notes_on_the_results": {"notes": ["No conductivity was calculated, since the Boltzmann equation needs every phonon to be real.", "There are imaginary modes at 4 of the 6 wavevectors that were calculated. The lowest calculated mode is 41i cm⁻¹ at q = (0, 0, 1/2). It has 66% of its kinetic energy on Ca and 30% on O, and moves the atoms mostly along b. Ca moves furthest. So the crystal would distort at 0 K, unless zero-point motion prevents it. Heat can make such a structure stable, which harmonic phonons can't show. The interpolation between the waves goes down to 60i cm⁻¹, which may be its own error."]}, "run_times": {"this_property": ["Our DFT code, r²SCAN single point, 31 runs (16 atoms, 48 k-points): 7 to 23 s each on 4 vCPUs, summing to 7.4 min.", "Our DFT code, r²SCAN single point, 94 runs (32 atoms, 24 k-points): 5 to 29 s each on 16 vCPUs, summing to 19 min.", "Our DFT code, r²SCAN DFPT permittivity and Born charges with their ground state (16 atoms, 48 k-points, further k-points of its own for the field's response): 18 s on 16 vCPUs (Intel Xeon).", "phonopy, phonon spectrum and thermal properties from given force constants (16 atoms): 19 s on 4 vCPUs (Intel Xeon).", "phonopy, phonon density of states from given force constants (16 atoms): 8 s on 4 vCPUs (Intel Xeon).", "Together these used 5.5 vCPU-hours."]}}